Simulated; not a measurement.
{"formula": "V9O22", "space_group": "P2_1", "property": "effective masses", "method": {"name": "r²SCAN+U without spin–orbit coupling or phonons, as the bare bands' conductivity masses, averaged over each edge's carriers at 300 K", "program": "The DFT code and BoltzTraP2 26.3.1"}, "notes": ["A carrier's mass is the harmonic mean over directions.", "The distance to the next band is the least at one k-point, among the states within 0.1 eV of the edge.", "A density-of-states mass is that of one band with both spins which would hold as many carriers.", "The moments are held in their order, which a real crystal may have lost at 300 K. Another order, even of nearly the same energy, can halve or double a heavy mass.", "Values are capped at 50 mₑ. A heavier mass is only rough, and the interpolation's noise can make it far too light.", "These masses can depend strongly on the U, and with the same U two codes differed by a quarter in one of our tests. Real carriers in such a crystal may hop as small polarons, which are left out.", "Coordinates of k are in the reciprocal axes of the conventional cell.", "The remaining notes are on the crystal's structure and ground state.", "r²SCAN+U can choose the wrong magnetic order, or give one to a crystal that really has none.", "A U can give moments to a compound with one d electron that really has none, as it does the metal SrVO₃, and VO₂, whose ions really pair."], "caution": "Some of these results are doubtful; see the notes after them.", "structure": {"cell": {"a": 5.501, "b": 9.693, "c": 14.1, "beta": 91.37}, "sites": [["V", "2a", -0.0168, 0, 0.2468], ["V", "2a", 0.2224, 0.7123, 0.6023], ["V", "2a", 0.1756, 0.7358, 0.1087], ["V", "2a", 0.3381, 0.2276, 0.7513], ["V", "2a", 0.2356, 0.402, 0.0403], ["V", "2a", 0.2462, 0.0196, 0.4633], ["V", "2a", 0.1997, 0.6778, 0.3888], ["V", "2a", 0.314, 0.7037, 0.8965], ["V", "2a", 0.4993, 0.9283, 0.7411], ["O", "2a", -0.0241, 0.7617, 0.3314], ["O", "2a", 0.0491, 0.1562, 0.8437], ["O", "2a", 0.0096, 0.7902, 0.6512], ["O", "2a", 0.0236, 0.6123, 0.4964], ["O", "2a", 0.0369, 0.6305, 0.831], ["O", "2a", 0.0277, 0.8134, 0.9964], ["O", "2a", 0.2334, 0.5563, 0.6611], ["O", "2a", 0.1891, 0.8822, 0.1703], ["O", "2a", 0.229, 0.0261, 0.3441], ["O", "2a", 0.2461, 0.5778, 0.0044], ["O", "2a", 0.2713, 0.3849, 0.7966], ["O", "2a", 0.2497, 0.843, 0.4918], ["O", "2a", 0.2453, 0.4039, 0.1583], ["O", "2a", 0.2945, 0.0405, 0.6971], ["O", "2a", 0.2398, 0.5357, 0.3262], ["O", "2a", 0.303, 0.8588, 0.8301], ["O", "2a", 0.5048, 0.6029, 0.5006], ["O", "2a", 0.5152, 0.8105, 0.9926], ["O", "2a", 0.496, 0.7979, 0.6635], ["O", "2a", 0.5303, 0.2659, 0.6606], ["O", "2a", 0.4594, 0.6566, 0.1664], ["O", "2a", 0.4771, 0.1211, 0.1503]], "relaxed_in": "r²SCAN+U (U = 1 eV on V)", "starting_structure": "a calculated one from the Materials Project"}, "values": {"electron_mass_mₑ": 29, "electron_masses_by_direction_mₑ": {"along b": 10, "at 17° from the normal to the ab plane": "over 50", "at 17° from a": "over 50"}, "electron_density_of_states_mass_mₑ": 13, "effective_density_of_conduction_states_at_300_K_per_cm3": 1.2e+21, "conduction_bottom_at": "near k = (0.23, 0.34, −0.38)", "distance_to_the_next_conduction_band_of_its_spin_eV": 0.0, "distance_to_the_conduction_bottom_of_the_other_spin_eV": 0.05, "hole_mass_mₑ": 24, "hole_masses_by_direction_mₑ": {"along a": 16, "along b": 18, "along c": "over 50"}, "hole_density_of_states_mass_mₑ": 9.3, "effective_density_of_valence_states_at_300_K_per_cm3": 7.1e+20, "valence_top_at": "near k = (0.5, 0.37, −0.5)", "distance_to_the_next_valence_band_of_its_spin_eV": 0.0, "distance_to_the_valence_top_of_the_other_spin_eV": 1.42}, "ground_state": {"method": "r²SCAN+U", "program": "dft", "energy_above_hull_meV_per_atom": 80, "magnetic_order": "ferromagnetic", "kind_of_order_is_decided_in_this_method": false}, "notes_on_the_results": {"notes": ["The conduction band comes within 0.02 eV of its bottom at a point near k = (0.5, 0.37, −0.5) too.", "Electrons, whose edge lies at a point near k = (0.23, 0.34, −0.38): 10.4 mₑ along b, 190 at 17° from the normal to the ab plane and 380 at 17° from a, with a harmonic mean of 28.9. Their band comes within 0.02 eV of that edge at a point near k = (0.5, 0.37, −0.5), where the gap counts as direct. Their density-of-states mass, that of one band with both spins which would hold as many carriers as all their valleys do, is 13.4 mₑ. At the edge's own wavevector, the next band of its spin lies 0.04 eV higher. Among the states within 0.1 eV of the edge, that vertical distance falls to zero. The other spin's edge lies about 0.05 eV higher.", "Holes, whose edge lies at a point near k = (0.5, 0.37, −0.5): 15.7 mₑ along a, 17.5 along b and 390 along c, with a harmonic mean of 24.3. Their density-of-states mass, that of one band with both spins which would hold as many carriers as all their valleys do, is 9.29 mₑ. At the edge's own wavevector, the next band of its spin lies 0.02 eV lower. Among the states within 0.1 eV of the edge, that vertical distance falls to zero. The other spin's edge lies about 1.42 eV lower.", "The gap of these bands, 0.77 eV, is well under HSE06's, 1.95, but HSE06 can overstate the gaps of such compounds, so either may be the nearer.", "A check of the slopes at some points suggests that the interpolation makes the electrons about 12% too heavy.", "The remaining notes are on the crystal's structure and ground state.", "The crystal's relaxation moved far from the starting structure.", "Started from a learned potential's guess instead, DFT relaxes the crystal into another form, with space group P2_1/c and 15.01 Å³ per atom, which is 32 meV per atom lower, and which the energy above the hull doesn't count.", "The magnetic order is undecided, since the lowest states are too close to rank with confidence."], "on_the_method": {"known_error": "We have no test on magnets or on bands as narrow as its electrons' and holes', whose masses depend strongly on the functional and the U, and whose real carriers often hop as small polarons."}}, "run_times": {"this_property": ["r²SCAN+U single point with band energies, 8 runs (62 atoms, 48 k-points, spin-polarised): from 66 s (bands at 2 k-points) to 11 min (bands at 160 k-points) on 16 vCPUs, summing to 41 min.", "BoltzTraP2, band interpolation and Boltzmann transport (62 atoms, 14 bands, 158 irreducible k-points): 5 s on 4 vCPUs (AMD EPYC).", "Together these used 11 vCPU-hours."]}}